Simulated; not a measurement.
{"formula": "Sr2PdTiO6", "space_group": "Fm-3m", "property": "orbital make-up of the electronic states", "method": {"name": "r²SCAN, with Löwdin's projections of the states", "program": "our DFT code", "known_error": "In our tests on 61 crystals, our DFT code and VASP agreed within 0.05 eV on a centre and 1 point on a share nine times in ten, but another choice of orbitals often changes a share by 10 to 60% of itself, and typically moves a centre by 0.1 eV, or by 0.3 for an early metal's d and 0.7 for a metal's p."}, "notes": ["Our DFT code projects the states on free atoms' orbitals, made orthogonal by Löwdin's method, and our own script averages over energy, so counts and shares are approximate.", "A shell's centre is the mean energy of the middle 80% of its filled states, over all its element's atoms, and its marks are the means around their 10% and 90% points. Its count includes its share of the bonds, so a formally empty shell has one too.", "What a shell has below the lowest energy that is counted, as in the 2s bands of N, O and F, is left out, so its count can be short.", "Energies are from the valence-band top, and states are counted down to −12 eV. A shell may have gaps between its marks, so its centre is a mean and needn't be a level. Weight in a distant band can pull a mark far out, and the centre too.", "The shares of the highest filled and the lowest empty state are means over any states that are degenerate with them. Those within 0.3 eV can differ, since a flatter band nearby can outweigh that state.", "The rest of the states lies in shells that aren't named, such as most elements' outer s, or in no orbital, as between the atoms. Most metals' empty p shells aren't projected on, so their neighbours' counts and shares take in part of that weight.", "The empty d shell of Sr is projected on for the shares, and not for the counts.", "The d shell of Sr is wide enough to take in part of the neighbours' states, so its weight in the filled states can be too high.", "The remaining notes are on the crystal's structure and ground state.", "In our tests on compounds of Rh, Ir, Pd, Pt or Au with oxygen or a halogen, the gap in r²SCAN was typically 30 to 50% narrower than HSE06's, which may itself be too wide."], "values": {"filled_shells": {"Pd 4d": {"electrons_per_atom": 7.7, "centre_eV": -4.21, "lower_mark_eV": -6.1, "upper_mark_eV": -0.5}, "Ti 3d": {"electrons_per_atom": 2.1, "centre_eV": -3.62, "lower_mark_eV": -5.8, "upper_mark_eV": -1.9}, "O 2p": {"electrons_per_atom": 5.0, "centre_eV": -2.55, "lower_mark_eV": -5.4, "upper_mark_eV": -0.6}}, "shares_within_0.3_eV_of_the_valence_band_top_percent": {"O 2p": 67, "Pd 4d": 28, "Sr 4d": 3, "the rest": 2}, "shares_within_0.3_eV_of_the_conduction_band_bottom_percent": {"Pd 4d": 41, "Ti 3d": 24, "O 2p": 23, "Sr 4d": 1, "the rest": 12}, "shares_of_the_highest_filled_state_percent": {"O 2p": 66, "Pd 4d": 30, "Sr 4d": 3, "the rest": 1}, "shares_of_the_lowest_empty_state_percent": {"Pd 4d": 43, "Ti 3d": 27, "O 2p": 17, "Sr 4d": 1, "the rest": 11}}, "structure": {"cell": {"a": 7.827}, "sites": [["Sr", "8c", 0.25, 0.25, 0.25], ["Pd", "4a", 0, 0, 0], ["Ti", "4b", 0.5, 0.5, 0.5], ["O", "24e", 0.2525, 0, 0]], "relaxed_in": "r²SCAN", "starting_structure": "a calculated one from the Alexandria database"}, "ground_state": {"method": "r²SCAN", "program": "our DFT code", "energy_above_hull_meV_per_atom": 9, "magnetic_order": "none"}, "notes_on_the_results": {"notes": ["The remaining notes are on the crystal's structure and ground state.", "Another structure of this formula, one built by analogy with a form of Sr₂CePdO₆, in space group P2_1/c, lies 5 meV per atom below the crystal."]}, "run_times": {"this_property": ["Our DFT code, r²SCAN single point with density of states, 2 runs (10 atoms, 6×6×6 k-mesh, 12×12×12 k-mesh for the density of states): 14 to 15 s each on 4 vCPUs (AMD EPYC).", "Of these, the runs added for the analysis of the shells (methods run: r²SCAN) used 60 vCPU-seconds.", "Of these, the runs added for the analysis of the band edges (methods run: r²SCAN) used 56 vCPU-seconds.", "A calculation may also rest on runs that weren't added for it."]}}